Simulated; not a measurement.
{"formula": "GeAs4Te7", "space_group": "P-3m1", "property": "vacancy", "of": {"defect": "Ge vacancy", "charge": 0}, "method": {"name": "r²SCAN+rVV10 supercell, relaxed in a fixed cell", "program": "dft", "known_error": "In 25 pure metals the vacancy's energy was 0.3 eV from the measured one on average and up to 1.1 eV off, and five vacancies other than O's in compounds with a gap were 0.2 to 1.1 eV too low; no alloy or metallic compound was checked, and of magnetic compounds only two oxides, whose O vacancies were 0.3 and 0.9 eV too high."}, "notes": ["It is in a supercell of 84 atoms that repeats every 10.8 Å.", "This functional tends to spread holes that may really be localised, with a distortion and a deep level, and no starting structure was made to localise a single one.", "Only the neutral defect was calculated, though in a crystal with a gap a charged one may cost less.", "The values leave out spin–orbit coupling.", "The remaining notes are on the crystal's structure and ground state.", "The ground state's two gaps alone don't show whether spin–orbit coupling has inverted the bands.", "With spin–orbit coupling a gap in r²SCAN+rVV10 is usually too narrow, unless the bands are inverted, so it needn't be nearer the real one than the gap without."], "caution": "Some of these results are doubtful; see the notes after them.", "structure": {"cell": {"a": 4.076, "c": 23.176}, "sites": [["Ge", "1a", 0, 0, 0], ["As", "2d", "1/3", "2/3", 0.1556], ["As", "2d", "1/3", "2/3", 0.421], ["Te", "1b", 0, 0, 0.5], ["Te", "2c", 0, 0, 0.223], ["Te", "2d", "1/3", "2/3", 0.6472], ["Te", "2d", "1/3", "2/3", 0.9247]], "relaxed_in": "r²SCAN+rVV10", "starting_structure": "a calculated one from the Materials Project"}, "values": {"formation_energy_with_its_atom_put_in_its_element_eV": -0.12, "the_same_with_no_atom_moved_eV": 0.41, "element_as": "Ge (space group Fd-3m)", "change_of_net_moment_muB": 0.0}, "ground_state": {"method": "r²SCAN+rVV10", "program": "dft", "energy_above_hull_meV_per_atom": 21, "magnetic_order": "none"}, "notes_on_the_results": {"notes": ["Since its energy is below zero, the perfect crystal would give up some Ge to the element.", "Relaxing moves the nearest atoms: 6 Te by 0.06 Å inwards.", "The crystal's gap in r²SCAN+rVV10 is 0.32 eV, and the vacancy leaves 2.0 holes in the valence band or near it. Electrons or holes crowd the band of so small a cell, and an estimate of that, 0.18 eV, has been taken off the energy. Even so, the vacancy's energy can lie 0.5 eV from a lone one's.", "A learned potential (PET-OMat) gave DFT its first guess, and found no other low minimum by pushing the atoms around this vacancy. Four further starting structures for DFT had a new bond or two between the vacancy's anions. Those gave no clearly lower form.", "The remaining notes are on the crystal's structure and ground state.", "In r²SCAN+rVV10, a gap as narrow as this crystal's is often half the real one, or less."]}, "run_times": {"this_property": ["The learned potential PET-OMat, relaxations of a supercell with a vacancy (83 atoms, 1 defect position): 26 s on 16 vCPUs (Intel Xeon).", "r²SCAN+rVV10 relaxation in a fixed cell, 6 runs (9 k-points): from 1.8 min (84 atoms, 7 steps) to 4.3 min (83 atoms, 9 steps) on 16 vCPUs (AMD EPYC), summing to 18 min.", "r²SCAN+rVV10 single point, 14 runs: from 28 s (12 atoms, 168 k-points) to 3.4 min (83 atoms, 9 k-points, spin-polarised) on 16 vCPUs (AMD EPYC), summing to 30 min.", "r²SCAN+rVV10 single point (12 atoms, 63 k-points): 17 s on 4 vCPUs (AMD EPYC).", "Together these used 13 vCPU-hours.", "Its runs, timed or not, include those on the perfect crystal, but not any shared ones behind its element's energy."]}}